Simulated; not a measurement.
{"formula": "CsBeCl3", "space_group": "C2/m", "property": "lattice thermal conductivity", "of": {"temperature_K": 600}, "method": {"name": "the phonons' Boltzmann equation with three-phonon, four-phonon and isotope scattering, and wave-like tunnelling between branches, on forces from r²SCAN+rVV10", "program": "The DFT code, phono3py 4.13 and FourPhonon 1.3, with our own scripts for the force constants", "known_error": "In our tests near 300 K, some in PBEsol, crystals that were too anharmonic for this method or had imaginary modes came out at 0.3 to 4 times the measured value."}, "notes": ["The crystal is taken as perfectly ordered, and any mixing of its elements on one kind of site, as in a solid solution, would usually lower the conductivity, and greatly if their masses differ widely.", "An element's sites are numbered in the order in which the structure lists them.", "Wavevectors q are in the reciprocal axes of the conventional cell.", "The remaining notes are on the crystal's structure and ground state.", "The gap of a halide in r²SCAN+rVV10 is typically 25 to 35% too narrow, by our tests."], "caution": "Some of these results are doubtful; see the notes after them.", "structure": {"cell": {"a": 11.082, "b": 8.97, "c": 5.521, "beta": 89.58}, "sites": [["Cs", "4i", 0.1764, 0, 0.7124], ["Be", "4g", 0, 0.3457, 0], ["Cl", "4i", 0.3976, 0, 0.1962], ["Cl", "8j", 0.1021, 0.2233, 0.2152]], "relaxed_in": "r²SCAN+rVV10", "starting_structure": "a calculated one from the Open Quantum Materials Database"}, "values": {"conductivity_W_per_m_K": null}, "ground_state": {"method": "r²SCAN+rVV10", "program": "dft", "energy_above_hull_meV_per_atom": 0, "magnetic_order": "none"}, "notes_on_the_results": {"notes": ["The conductivity isn't settled, since in displacements as large as thermal motion's at 600 K the cubic forces are 31.2% of the harmonic ones, and we trust force constants of the lattice at rest only up to 30%. The fitted force constants give no imaginary phonon.", "Its phonons' widths are on average 14.7% of their frequencies, where we trust this perturbation theory only up to 8%. Without four-phonon scattering, whose calculated rates are unsure once they are so high, the mean width would be 7.6%. The solution itself came to 0.38 W/(m K), as a mean over directions. That and the figures below may be far off, and count as no values. In our tests, crystals that were too anharmonic mostly came out at 0.4 to 0.9 times their measured conductivities, but CuI at 4 times. The force constants were fitted to the forces in 142 randomly displaced supercells, with Born charges found by perturbation theory with r²SCAN.", "By direction, the solution came to 0.36 W/(m K) along a, 0.48 along b and 0.31 along c, and its principal values are 0.26, 0.41 and 0.48. The lowest lies 35° from the normal to a and b.", "The heat capacity is 1.46 MJ/(m³ K). In displacements as large as classical thermal motion's, the cubic forces are 31% of the harmonic ones. The strongest bonds set that figure, which says little of a loosely held atom. Over all the modes, most of which carry little heat, the phonons' widths are on average 14.7% of their frequencies, and would be 7.6% without four-phonon scattering. Four-phonon collisions make 29% of the scattering of those that carry the heat.", "Half of the heat is carried by phonons below 26 cm⁻¹, and nine tenths below 93, in a spectrum that reaches 665 and whose widest gap runs from 350 to 512. Half is carried by free paths of over 5.1 nm, in modes that hold 0.77% of the heat capacity. Half is carried by phonons that are faster than 1.5 km/s, and half by those that live longer than 3.0 ps. These medians follow whichever modes still carry the heat, so more scattering can raise them.", "By frequency, in steps of 100 cm⁻¹ from zero, the shares of the heat are 90, 2, 0, 0, 0 and 4%, with 4% above 600. By branch, counted from the lowest at each wavevector, the first 6 carry 27, 23, 28, 4, 2 and 3%, and the other 24 together 13%.", "These are the 8 modes with the largest shares of the heat on this mesh of 770 wavevectors, each with its number of equivalent wavevectors, its frequency, speed and lifetime, and their joint share: branch 3 at q = (0, 1/7, 0), ×2, 17 cm⁻¹, 3.1 km/s, 17 ps, 5.3%; branch 3 at q = (1/5, 0, 0), ×2, 17 cm⁻¹, 2.8 km/s, 9.7 ps, 2.8%; branch 3 at q = (0, 1/7, 1/11), ×4, 23 cm⁻¹, 2.9 km/s, 5.0 ps, 2.4%; branch 3 at q = (0, 0, 1/11), ×2, 15 cm⁻¹, 2.8 km/s, 8.7 ps, 2.2%; branch 3 at q = (1/5, 1/7, 0), ×4, 26 cm⁻¹, 3.1 km/s, 3.1 ps, 1.8%; branch 1 at q = (0, 1/7, 1/11), ×4, 11 cm⁻¹, 1.4 km/s, 16 ps, 1.8%; branch 1 at q = (0, 0, 1/11), ×2, 8 cm⁻¹, 1.6 km/s, 22 ps, 1.7%; branch 2 at q = (1/5, 1/7, 0), ×4, 13 cm⁻¹, 1.5 km/s, 11 ps, 1.6%. The modes nearest Γ also stand for the longer waves that the mesh misses, so their shares, and those of the lowest frequencies, depend on the mesh. The four-phonon rates are sampled at random, so the lifetime and share of a mode that is scattered mostly that way can be far off.", "It would be 35% higher without four-phonon scattering, the same with one isotope of each element, and the same by relaxation times, which treat every collision as resisting the flow. Tunnelling between modes gives 44% of it, or 0.17 W/(m K), which is left out of the shares of the heat above. Our own correction for the longest sound waves, which phono3py's mesh samples poorly, gives 8% of the conductivity. In grains of 100 nm, whose walls scatter every phonon, it is 0.36 W/(m K), or 95% as much. That includes 0.17 W/(m K) of tunnelling, which was calculated again with the walls' scattering added to the modes' widths. Of the heat in those grains, tunnelling aside, half is carried below 27 cm⁻¹ and nine tenths below 113, and the lowest three branches carry 76%. With tunnelling, the conductivity within such a grain is 0.34 W/(m K) along a, 0.45 along b and 0.29 along c. Tunnelling isn't calculated again for the mean values without four-phonon scattering and with one isotope of each element, but is held at 0.17 W/(m K).", "By the fitted force constants, the lowest optical mode at Γ is 39 cm⁻¹, with 61% of its kinetic energy on Cs and 37% on Cl (31% on Cl2); and the lowest mode of the waves that double the cell, at q = (1/2, 1/2, 0), is 29 cm⁻¹, with 66% of its kinetic energy on Cs and 33% on Cl (28% on Cl2). Under 40 cm⁻¹ the fit can be off by tens of cm⁻¹, and can hide a weak instability. A mode can be low because its atoms are heavy, so these shares needn't show which atom is held most loosely.", "At 600 K its phonons are strongly damped. Heat then also shifts their frequencies, which is left out, and can change the value by a third or more.", "A separate calculation of its harmonic spectrum, by frozen waves, found no imaginary mode at its own wavevectors.", "The remaining notes are on the crystal's structure and ground state.", "An estimate puts this formula's other structure higher. It rests on a stored DFT result in the DFT code's r²SCAN, shifted by a fit to the scale of the DFT code's r²SCAN+rVV10. Only the shift depends on a structure that a learned potential relaxed."]}, "run_times": {"this_property": ["Drawing of randomly displaced supercells: 1 s on 4 vCPUs (Intel Xeon).", "r²SCAN+rVV10 single point, 40 runs: from 11 s (30 atoms, 4 k-points) to 39 s (50 atoms, 2 k-points) on 4 vCPUs (Intel Xeon), summing to 11 min.", "r²SCAN+rVV10 single point, 106 runs: from 5 s (40 atoms, 4 k-points) to 20 s (50 atoms, 4 k-points) on 16 vCPUs, summing to 18 min.", "r²SCAN DFPT permittivity and Born charges with their ground state (10 atoms, 30 k-points, further k-points of its own for the field's response): 13 s on 16 vCPUs (Intel Xeon).", "phono3py and FourPhonon, phonon Boltzmann transport with three-phonon scattering and randomly sampled four-phonon processes, after a fit of force constants to given forces (10 atoms, 770 three-phonon q-points): 6.0 min on 16 vCPUs (AMD EPYC).", "Together these used 7.1 vCPU-hours."]}}